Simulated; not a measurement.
{"formula": "Sn5Sb4As", "space_group": "I4/mmm", "property": "orbital make-up of the electronic states", "method": {"name": "r²SCAN+rVV10, with Löwdin's projections of the states", "program": "our DFT code", "known_error": "In our tests on 61 crystals, our DFT code and VASP agreed within 0.05 eV on a centre and 1 point on a share nine times in ten, but another choice of orbitals often changes a share by 10 to 60% of itself, and typically moves a centre by 0.1 eV, or by 0.3 for an early metal's d and 0.7 for a metal's p."}, "notes": ["Our DFT code projects the states on free atoms' orbitals, made orthogonal by Löwdin's method, and our own script averages over energy, so counts and shares are approximate.", "A shell's centre is the mean energy of the middle 80% of its filled states, over all its element's atoms, and its marks are the means around their 10% and 90% points. Its count includes its share of the bonds, so a formally empty shell has one too.", "Energies are from the Fermi level, and states are counted down to −17 eV. A shell may have gaps between its marks, so its centre is a mean and needn't be a level. Weight in a distant band can pull a mark far out, and the centre too.", "Densities of states are of both spins, and are converged to about 5%, except beside narrow peaks and in dips. Those at the Fermi level are averaged over about 0.1 eV, so beside a steep edge they take in its tail.", "The rest of the states lies in shells that aren't named, such as most elements' outer s, or in no orbital, as between the atoms.", "These states are calculated without spin–orbit coupling, which would split Sb 5p and Sn 5p."], "structure": {"cell": {"a": 4.276, "c": 30.084}, "sites": [["Sn", "2a", 0, 0, 0], ["Sn", "4e", 0, 0, 0.2013], ["Sn", "4e", 0, 0, 0.4057], ["Sb", "4e", 0, 0, 0.0996], ["Sb", "4e", 0, 0, 0.302], ["As", "2b", 0, 0, 0.5]], "relaxed_in": "r²SCAN+rVV10", "starting_structure": "a calculated one from the Alexandria database"}, "values": {"filled_shells": {"Sn 5s": {"electrons_per_atom": 1.6, "centre_eV": -6.88, "lower_mark_eV": -10.8, "upper_mark_eV": -2.0}, "Sn 5p": {"electrons_per_atom": 2.3, "centre_eV": null, "lower_mark_eV": null, "upper_mark_eV": -0.8}, "Sb 5s": {"electrons_per_atom": 1.6, "centre_eV": -9.17, "lower_mark_eV": -11.3, "upper_mark_eV": -4.0}, "Sb 5p": {"electrons_per_atom": 3.3, "centre_eV": -3.0, "lower_mark_eV": -7.3, "upper_mark_eV": -0.6}, "As 4s": {"electrons_per_atom": 1.7, "centre_eV": -10.5, "lower_mark_eV": -12.0, "upper_mark_eV": -5.1}, "As 4p": {"electrons_per_atom": 3.6, "centre_eV": -2.73, "lower_mark_eV": -6.8, "upper_mark_eV": -0.6}}, "states_at_the_fermi_level_per_eV_per_atom": 0.35, "mean_states_per_eV_per_atom_in_ranges_from_the_fermi_level": {"−1.5 to 0 eV": 0.54, "−0.3 to 0 eV": 0.4, "0 to 0.3 eV": 0.37, "0 to 1.5 eV": 0.36}, "shares_at_the_fermi_level_percent": {"Sb 5p": 39, "Sn 5p": 31, "Sn 5s": 14, "As 4p": 9, "Sb 5s": 3, "As 4s": 1, "the rest": 3}, "states_at_the_fermi_level_per_eV_per_atom_of_its_element": {"Sn 5s": 0.1, "Sn 5p": 0.22, "Sb 5s": 0.03, "Sb 5p": 0.34, "As 4s": 0.023, "As 4p": 0.3}}, "ground_state": {"method": "r²SCAN+rVV10", "program": "our DFT code", "energy_above_hull_meV_per_atom": 23, "magnetic_order": "none"}, "notes_on_the_results": {"notes": ["Part of Sn 5p lies far down, among the s bands, which pull its lower mark down to −10.2 eV, and can pull its centre too, which comes out at −3.64 eV, so neither is given as a value.", "Within 1.5 eV of the Fermi level the density of states, per eV and atom and averaged over about 0.1 eV, is highest (0.59) at −1.20 eV. Within 1.5 eV of the Fermi level it is lowest (0.26) at +1.20 eV."]}, "run_times": {"this_property": ["Our DFT code, r²SCAN+rVV10 single point with density of states (10 atoms, 9×9×9 k-mesh, 16×16×16 k-mesh for the density of states): 71 s on 16 vCPUs (Intel Xeon)."]}}